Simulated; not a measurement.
{"series": "The hops that limit the travel of guests between the sites in rock-salt TaC", "what_changes": "the guest", "about": "These values are gathered from the members' own records, and the series may have further members that aren't given here. A pair of members is compared in the methods that have both. The methods disagree on it if two put it in opposite orders, each by more than any stated margin, and it's otherwise too close to tell if one is within that margin. Signs are counted likewise. A percentage is null where the mean size is within the margin. Agreement between methods doesn't show that they're right.", "quantities": [{"quantity": "the migration volume, in Å³", "methods_and_checks": ["Plane-wave PAW DFT, from supercells' stresses, with each method on its own lattice. This kind missed its check against measurements. The main methods missed five measured migration volumes, all small and four of them in metals, by 93% of their mean size on average, and one in its sign. PBEsol came within 15% on average of ten activation volumes of diffusion in Cu, Ag, Au and Al, but those are mostly the vacancy's formation. Five interstitials' anisotropies at rest in bcc metals came within 4% on average, though four were measured only as one range. No compound or saddle's anisotropy was checked. The k-mesh suits the barrier and the migration volume, in which its error mostly cancels, but is coarse for each state's own relaxation volume and dipole. "], "members": [{"member": "an interstitial B", "PBEsol": 2.7, "r²SCAN": 2.8, "RPBE": 2.9}, {"member": "an interstitial F", "note": "The atom that moves most is C. In its lowest form the added F has taken a site of C, and the atom between the sites is the C that it ousted.", "PBEsol": 1.2, "r²SCAN": 0.9, "RPBE": 0.8}, {"member": "an interstitial H", "PBEsol": -0.7, "r²SCAN": -0.9, "RPBE": -0.9}, {"member": "an interstitial He", "PBEsol": 1.7, "r²SCAN": 2.0, "RPBE": 2.0}, {"member": "an interstitial N", "PBEsol": -1.1, "r²SCAN": -1.0, "RPBE": -1.1}, {"member": "an interstitial O", "PBEsol": -0.7, "r²SCAN": -0.6, "RPBE": -0.7}], "agreement": {"margin": 0.7, "all methods": {"on_each_member's_sign": {"agree": 4, "disagree": 0, "too_close_to_tell": 2}, "on_each_pair's_order": {"agree": 11, "disagree": 0, "too_close_to_tell": 4}}, "r²SCAN against PBEsol": {"on_each_member's_sign": {"agree": 4, "disagree": 0, "too_close_to_tell": 2}, "on_each_pair's_order": {"agree": 11, "disagree": 0, "too_close_to_tell": 4}, "mean_difference": 0.0167, "mean_absolute_difference_as_percent_of_the_mean_size": 13.6, "mean_absolute_difference_in_changes_between_members_as_percent_of_their_mean_size": 13.9}, "RPBE against PBEsol": {"on_each_member's_sign": {"agree": 4, "disagree": 0, "too_close_to_tell": 2}, "on_each_pair's_order": {"agree": 11, "disagree": 0, "too_close_to_tell": 4}, "mean_difference": -0.0167, "mean_absolute_difference_as_percent_of_the_mean_size": 13.6, "mean_absolute_difference_in_changes_between_members_as_percent_of_their_mean_size": 16.7}}}]}